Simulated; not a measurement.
{"formula": "PrBe13", "space_group": "Fm-3c", "property": "orbital make-up of the electronic states", "method": {"name": "r²SCAN, with Löwdin's projections of the states", "program": "our DFT code", "known_error": "In our tests on 61 crystals, our DFT code and VASP agreed within 0.05 eV on a centre and 1 point on a share nine times in ten, but another choice of orbitals often changes a share by 10 to 60% of itself, and typically moves a centre by 0.1 eV, or by 0.3 for an early metal's d and 0.7 for a metal's p."}, "notes": ["Our DFT code projects the states on free atoms' orbitals, made orthogonal by Löwdin's method, and our own script averages over energy, so counts and shares are approximate.", "A shell's centre is the mean energy of the middle 80% of its filled states, over all its element's atoms, and its marks are the means around their 10% and 90% points. Its count includes its share of the bonds, so a formally empty shell has one too.", "Energies are from the Fermi level, and states are counted down to −17 eV. A shell may have gaps between its marks, so its centre is a mean and needn't be a level. Weight in a distant band can pull a mark far out, and the centre too.", "Densities of states are of both spins, and are converged to about 5%, except beside narrow peaks and in dips. Those at the Fermi level are averaged over about 0.1 eV, so beside a steep edge they take in its tail.", "The d shell of Pr is wide enough to take in part of the neighbours' states, so its weight in the filled states and at the Fermi level can be too high.", "The remaining notes are on the crystal's structure and ground state.", "Pr is calculated as trivalent, with its 4f electrons held in the core, so their moment and levels are left out. Its PAW file is pslibrary's, regenerated with an added f projector that was set by agreement with VASP."], "caution": "Some of these results are doubtful; see the notes after them.", "values": {"filled_shells": {"Pr 5d": {"electrons_per_atom": 2.1, "centre_eV": -2.48, "lower_mark_eV": -5.7, "upper_mark_eV": -0.4}}, "states_at_the_fermi_level_per_eV_per_atom": 0.19, "mean_states_per_eV_per_atom_in_ranges_from_the_fermi_level": {"−1.5 to 0 eV": 0.19, "−0.3 to 0 eV": 0.21, "0 to 0.3 eV": 0.19, "0 to 1.5 eV": 0.14}, "shares_at_the_fermi_level_percent": {"Pr 5d": 24, "the rest": 76}, "states_at_the_fermi_level_per_eV_per_atom_of_its_element": {"Pr 5d": 0.62}}, "structure": {"cell": {"a": 10.345}, "sites": [["Pr", "8a", 0.25, 0.25, 0.25], ["Be", "8b", 0, 0, 0], ["Be", "96i", 0, 0.1122, 0.1754]], "relaxed_in": "r²SCAN", "starting_structure": "a calculated one from the Materials Project"}, "ground_state": {"method": "r²SCAN", "program": "our DFT code", "energy_above_hull_meV_per_atom": 0, "magnetic_order_without_4f_moments": "none"}, "notes_on_the_results": {"notes": ["Within 1.5 eV of the Fermi level the density of states, per eV and atom and averaged over about 0.1 eV, is highest (0.39) at the lower end of that range. Within 1.5 eV of the Fermi level it is lowest (0.070) at −0.60 eV.", "The rest of the states lies in shells that aren't named, such as most elements' outer s, or in no orbital, as between the atoms. At the Fermi level it is so large that the named shells are a poor description. Most metals' empty p shells aren't projected on, so their neighbours' counts and shares take in part of that weight."]}, "run_times": {"this_property": ["Our DFT code, r²SCAN single point with density of states (28 atoms, 6×6×6 k-mesh, 11×11×11 k-mesh for the density of states): 10 s on 16 vCPUs (AMD EPYC)."]}}